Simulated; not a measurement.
{"subject": "Diffusion of one Mn adatom on Si(111), with one F on each top Si atom", "series": ["Adatoms on Si(111), with one F on each top Si atom, in which the adatom changes"], "substrate": "The cell has F₉H₉Si₅₄ and one adatom, in 11.53 × 11.53 Å at 120°, and is 25.6 Å high. The slab was cut from the bulk crystal, with 3 bilayers and an H-capped back. The lowest bilayer and its H are held. Its lattice constants are r²SCAN+rVV10's. The full, ordered layer is an idealised ending. The clean slab was relaxed in each semilocal method, also from one random shake, which found nothing lower by over 0.02 eV.", "method": {"r²SCAN+rVV10": "Plane-wave PAW in the DFT code, with a cutoff of 570 eV (the middle of a smooth one), 2 × 2 k-points centred on Γ, Gaussian smearing of 0.01 eV extrapolated to zero, and a dipole correction. Spin is collinear, with a free moment. Each site and saddle is converged to 0.03 eV/Å on DFT's own forces, and each saddle's DFT curvature along its path is negative or nearly zero, unless a doubt says otherwise. Forces had an SCF tolerance of 1e-6 eV an atom, which is looser than the default. Each energy had the default, and the program's search for lower electronic states.", "rev-vdW-DF2": "Converged in the same way in the same cell, with a cutoff of 510 eV. Its points began at r²SCAN+rVV10's, and it had no search of its own for other sites or paths.", "PBEsol": "Converged in the same way in the same cell, with a cutoff of 510 eV. r²SCAN+rVV10's points didn't give its barriers, so it had a search of its own, from those paths.", "HSE06+D3(BJ)": "Single points on r²SCAN+rVV10's structures, at 510 eV, with the search for lower electronic states. D3 has its published weights, under which its coefficients can jump along a path, so the barriers are HSE06's without it. Only each route's highest saddle was repeated.", "search": "The learned potential PET-OMat-S v1.0.0, corrected to this case's 20 r²SCAN+rVV10 points, proposed the structures. From 8 unlike places it found 2 sites and traced 1 path between sites. Exchange with the surface's atoms isn't covered. Every energy here is DFT's, but which sites a saddle joins, and the stability of each point in other directions, rest on that corrected potential. Two uncorrected potentials also relaxed starts on and between the surface's caps. DFT tried 3 proposals of theirs, which gave no site under the lowest until then. Routes that stop at a minimum beneath the surface weren't sought.", "left_out": "The energies have no zero-point or thermal part, and no spin–orbit coupling. The cell is neutral, and the surface has no defects but those named."}, "known_errors": ["Against 87 measured barriers on flat faces, mostly of metals, r²SCAN+rVV10's median error is 26% (0.08 eV), more often too high than too low, which misses our mark of 20%. Between cases that share an adatom or a substrate and differ by over 0.1 eV, it has the right order in 169 of 186 pairs, with a mean error of 47% of the mean difference. The measurements have errors too, and those of different laboratories sometimes differ severalfold. Only 9 of them aren't on metals (Ge(001), Si(001), TiO2(110), graphene), and there the median error is 31% (0.09 eV), or 26% in PBEsol.", "Against 26 measured adsorption energies of metal atoms, nearly all on metals, r²SCAN+rVV10's median error is 26% (0.53 eV; always guessing the measured median gives 15%), and it binds too strongly in 21. That misses our mark of 10%.", "A harder search from other starts, begun on another potential, was made for 19 random cases of this sort (4 slower ones, on the less symmetric faces above all, had not ended, and may do worse). It changed 1 of 18 barriers by over 0.03 eV (+0.12 eV), and 3 more had a value in only one of the searches. Rearranged structures are only met by chance, and it met one over 0.1 eV below the usual search's lowest in 4 of those cases. In one its lowest site was 0.1 eV (3%) lower.", "Thicker or wider slabs of this sort weren't tried with an adatom."], "meanings": "An adsorption energy is from the clean slab and the free atom, and is negative where the atom binds. A barrier for hopping is the highest saddle on the lowest route that was found from the adatom's lowest site to a copy of it, less that site's energy. A structure counts as rearranged, and not as a site, if an atom of the slab has left its place, or if the adatom lies over 2 Å below where it would touch the slab from above (by covalent radii). The capping F isn't counted in that height, so a site may lie between the caps or under them. At a site no such F has come off the slab.", "doubts": ["Some of these results are doubtful; see the notes after them."], "energies_eV": {"barrier for hopping, in the easiest direction": {"r²SCAN+rVV10": 0.17, "rev-vdW-DF2": 0.165, "PBEsol": 0.183, "HSE06": 0.125}, "adsorption energy": {"r²SCAN+rVV10": -1.063, "rev-vdW-DF2": -0.797, "PBEsol": -1.35, "HSE06+D3(BJ)": -0.795}}, "agreement_between_methods": ["The barrier for hopping spans 0.058 eV among these 4 methods, or 36% of their mean size.", "The adsorption energy spans 0.555 eV among these 4 methods, or 55% of their mean size.", "They agree on the sign of each energy that more than one of them gives."], "rates_per_second": {"about": "At 25, 100, 250 and 400 °C, for crossing one copy of that saddle from the site that its barrier counts from, by transition-state theory with no tunnelling or recrossing. Every method takes r²SCAN+rVV10's prefactors, which treat the adatom alone, on a held slab, as a quantum harmonic oscillator. The prefactors haven't been checked against measurements, and an error of 0.1 eV in a barrier changes a rate 49-fold at 25 °C and 5.6-fold at 400 °C.", "hopping, in the easiest direction": {"prefactor": "2.1e12, 2.1e12, 2.1e12, 2.1e12 (from vibrations of 3.1, 3.1 and 3.7 THz at the site, and 4.1 and 4.2 THz across the saddle)", "note": "The barrier is under 3 kT from 250 °C in HSE06, and from 400 °C in r²SCAN+rVV10 and rev-vdW-DF2. The motion is then no longer by separate hops, and the rate is only a scale.", "r²SCAN+rVV10": "2.8e9, 1.1e10, 4.9e10, 1.1e11", "rev-vdW-DF2": "3.4e9, 1.2e10, 5.4e10, 1.2e11", "PBEsol": "1.7e9, 7.1e9, 3.6e10, 9.0e10", "HSE06": "1.6e10, 4.3e10, 1.3e11, 2.4e11", "fastest_over_slowest": "9.6, 6.1, 3.6, 2.7"}}, "routes_in_r²SCAN+rVV10": {"barrier for hopping, in the easiest direction": "Routes of this height span the whole plane. On the corrected potential one of them has 2 moves, of 2.2 and 2.2 Å, and advances by (-3.8, 0.0) Å."}, "sites_and_saddles_in_r²SCAN+rVV10": {"lowest site": {"nearest_neighbours_A": "2 F at 2.25, 1 F at 2.26", "height_over_the_clean_slab's_outermost_atom_A": 1.11, "most_displaced_atom_of_the_slab": "F, by 0.30 Å", "adatom's_Hirshfeld_moment_muB": 5.68, "cell's_moment_muB": 5.0, "highest_filled_and_lowest_empty_level_at_the_sampled_k_points_from_the_vacuum_eV": {"HSE06+D3(BJ)": [-4.33, -4.19]}, "atoms_around_the_adatom_A": "Mn 0.00 0.00 0.00; F 1.67 -0.96 -1.17; F -1.67 -0.96 -1.17; F 0.00 1.93 -1.17; Si 1.89 -1.09 -2.84; Si -1.89 -1.09 -2.84; Si 0.00 2.19 -2.84; Si 0.00 0.00 -3.65"}, "saddle of the hop": {"energy_over_the_lowest_site_eV": 0.17, "nearest_neighbours_A": "2 F at 2.17", "height_over_the_clean_slab's_outermost_atom_A": 1.25, "most_displaced_atom_of_the_slab": "F, by 0.24 Å", "adatom's_Hirshfeld_moment_muB": 5.73, "cell's_moment_muB": 5.0, "highest_filled_and_lowest_empty_level_at_the_sampled_k_points_from_the_vacuum_eV": {"HSE06+D3(BJ)": [-4.12, -3.99]}, "adatom's_rough_share_of_the_motion_along_the_path": 0.92, "atoms_around_the_adatom_A": "Mn 0.00 0.00 0.00; F 0.92 1.44 -1.33; F -0.79 -1.52 -1.34; F -2.61 1.50 -1.27; F 2.76 -1.60 -1.29; Si 1.02 1.61 -3.03; Si -0.88 -1.69 -3.03; Si 1.04 -0.60 -3.75"}, "other site 1": {"energy_over_the_lowest_site_eV": 0.03, "nearest_neighbours_A": "3 F at 2.25", "height_over_the_clean_slab's_outermost_atom_A": 1.16, "most_displaced_atom_of_the_slab": "F, by 0.34 Å", "adatom's_Hirshfeld_moment_muB": 5.71, "cell's_moment_muB": 5.5, "atoms_around_the_adatom_A": "Mn 0.00 0.00 0.00; F 0.00 -1.89 -1.22; F -1.64 0.95 -1.22; F 1.64 0.95 -1.22; Si 0.00 -2.16 -2.89; Si 1.88 1.10 -2.88; Si -1.88 1.10 -2.88"}}, "in_the_other_searches": {"PBEsol": {"lowest site": {"nearest_neighbours_A": "3 F at 2.08, 1 Si at 2.45, 3 Si at 2.85", "size_of_the_adatom's_moment_muB": 4.11}, "saddle of the easiest hop": {"nearest_neighbours_A": "2 F at 1.99, 1 Si at 2.51, 2 Si at 2.67", "size_of_the_adatom's_moment_muB": 3.92}}}, "clean_surface": {"band_edges_on_a_Γ_centred_3x3_mesh_from_the_vacuum_eV": {"r²SCAN+rVV10": [-6.69, -5.53], "HSE06+D3(BJ)": [-7.07, -5.48]}, "the_same_at_the_k_points_of_the_adatom's_runs,_which_can_miss_the_edges": {"r²SCAN+rVV10": [-6.69, -5.53], "HSE06+D3(BJ)": [-7.07, -5.47]}}, "free_atom": {"moment_muB": {"r²SCAN+rVV10": 5.0, "rev-vdW-DF2": 5.0, "PBEsol": 5.0, "HSE06+D3(BJ)": 5.0}}, "notes_on_the_results": {"doubts": ["In r²SCAN+rVV10 the other site 1 has partly filled or nearly touching levels, so the energy and moment there may depend on the cell and the k-mesh, and no polaron was sought.", "For the lowest site and saddle of the hop, the program warned in HSE06+D3(BJ) that the gap may close between the k-points.", "The methods give the adatom unlike spins at its lowest site, with 5.7 μB in r²SCAN+rVV10, 5.0 μB in rev-vdW-DF2, 4.1 μB in PBEsol and 5.7 μB in HSE06+D3(BJ)."]}, "run_times": ["r²SCAN+rVV10 relaxation of a clean slab (72 atoms): 74 s on 16 vCPUs (AMD EPYC).", "search for sites and paths on the learned potential PET-OMat-S v1.0.0 (73 atoms): 118 s on 8 vCPUs (AMD EPYC).", "r²SCAN+rVV10 single points that steer the search in the DFT code, 9 runs (73 atoms): 93 to 676 s each on 16 vCPUs (AMD EPYC, AMD EPYC 9755, Intel Xeon).", "search for sites and paths on the learned potential PET-OMat-S v1.0.0, corrected to the DFT points so far, 7 runs (73 atoms): 60 to 253 s each on 8 vCPUs (AMD EPYC, Intel Xeon).", "r²SCAN+rVV10 points that settle a minimum, and its search for lower states, in the DFT code, 3 runs (73 atoms): 203 to 675 s each on 16 vCPUs (AMD EPYC, Intel Xeon).", "r²SCAN+rVV10 points that settle a saddle, and its search for lower states, in the DFT code (73 atoms): 262 s on 16 vCPUs (Intel Xeon).", "search for sites between the caps, on the learned potential PET-OMat-S v1.0.0 (73 atoms): 58 s on 16 vCPUs (AMD EPYC).", "search for sites between the caps, on the learned potential PET-MAD-S v1.6.0 (73 atoms): 59 s on 16 vCPUs (AMD EPYC).", "r²SCAN+rVV10 single point of a clean slab, with the search for lower states, in the DFT code (72 atoms): 52 s on 16 vCPUs (AMD EPYC).", "r²SCAN+rVV10 states of a free atom in the DFT code (1 atoms): 38 s on 8 vCPUs (AMD EPYC).", "r²SCAN+rVV10 single point of a clean slab, for its band edges, in the DFT code (72 atoms): 9 s on one H200.", "r²SCAN+rVV10 single points for the adatom's vibrations in the DFT code, 2 runs (73 atoms): 370 to 606 s each on 16 vCPUs (AMD EPYC 9755, Intel Xeon 6975P-C).", "rev-vdW-DF2 relaxation of a clean slab, 2 runs (72 atoms): 16 to 64 s each on 16 vCPUs (AMD EPYC).", "rev-vdW-DF2 single point of a clean slab, with the search for lower states, in the DFT code (72 atoms): 41 s on 16 vCPUs (AMD EPYC).", "rev-vdW-DF2 states of a free atom in the DFT code (1 atoms): 78 s on 8 vCPUs (Intel Xeon).", "rev-vdW-DF2 points that settle a minimum, and its search for lower states, in the DFT code, 2 runs (73 atoms): 308 to 373 s each on 16 vCPUs (AMD EPYC, Intel Xeon).", "rev-vdW-DF2 points that settle a saddle, and its search for lower states, in the DFT code (73 atoms): 883 s on 16 vCPUs (Intel Xeon).", "PBEsol relaxation of a clean slab, 2 runs (72 atoms): 12 to 57 s each on 16 vCPUs (AMD EPYC).", "PBEsol single point of a clean slab, with the search for lower states, in the DFT code (72 atoms): 44 s on 16 vCPUs (AMD EPYC).", "PBEsol states of a free atom in the DFT code (1 atoms): 24 s on 8 vCPUs (Intel Xeon).", "PBEsol points that settle a minimum, and its search for lower states, in the DFT code, 3 runs (73 atoms): 153 to 317 s each on 16 vCPUs (AMD EPYC, Intel Xeon).", "PBEsol points that settle a saddle, and its search for lower states, in the DFT code, 2 runs (73 atoms): 284 to 380 s each on 16 vCPUs (Intel Xeon).", "PBEsol single points that steer the search in the DFT code, 4 runs (73 atoms): 53 to 159 s each on 16 vCPUs (AMD EPYC 9755, Intel Xeon 6975P-C).", "HSE06+D3(BJ) single point of a clean slab, with the search for lower states, in the DFT code (72 atoms): 25 s on one H200.", "HSE06+D3(BJ) states of a free atom in the DFT code (1 atoms): 58 s on 8 vCPUs (Intel Xeon).", "HSE06+D3(BJ) single point of a clean slab, for its band edges, in the DFT code (72 atoms): 13 s on one H200.", "HSE06+D3(BJ) single points, with the search for lower states, in the DFT code (73 atoms): 62 s on one H100."]}